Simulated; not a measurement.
{"reaction": "AsH2I → AsH + HI", "what": "Reductive elimination of H–I from iodoarsine, in the gas", "about": "Each species is calculated as one uncharged molecule in vacuum, in its lowest form found, whatever its form in a real solid, liquid or vapour. Molecules are chosen to fill series, and some have never been made.", "series": ["Reductive elimination of H–I from MH2I, in the gas", "Reductive elimination of H–X from AsH2X, in the gas"], "method": {"program": "The DFT code, in Gaussian basis sets, with all electrons and scalar relativity (X2C).", "structures": "Shapes, conformers and spins were searched with the learned potential OrbMol-v2. The lowest few of each spin were then relaxed in PBE0-D3(BJ), which also gave the harmonic vibrations. That used x2c-TZVPPall on C and H, and the energies' basis on other atoms.", "energies": "Single points on those structures, each with a search for lower electronic states, in x2c-TZVPPall (quadruple zeta from K on) with added diffuse functions, and with no counterpoise correction. Open shells are unrestricted, and so is a singlet where that lowers it. Each species has the spin that is lowest in ωB97M-V, which is the main method. ωB97M(2) is a double hybrid.", "CCSD(T)": "On restricted Hartree–Fock orbitals, in x2c-TZVPPall, plus MP2's change on going to x2c-QZVPPall with added diffuse functions. Hf to Hg instead have cc-pwCVTZ-PP and cc-pwCVQZ-PP, with core potentials. The valence is correlated, with any shells just under it, and the rest is frozen. It isn't extrapolated to a complete basis. Where CCSD(T)'s reference wasn't Hartree–Fock's lowest determinant, both runs of MP2 kept that reference, by maximum overlap. ", "thermal_terms": "An ideal gas at 1 bar, of rigid rotors with PBE0-D3(BJ)'s unscaled harmonic vibrations. The entropy of modes under about 100 cm⁻¹ is damped by Grimme's formula. Only one conformer counts, so entropies and free energies of floppy molecules are rough. All the methods share these terms, and the spin–orbit shift.", "charges_and_bond_orders": "Intrinsic charges and spin populations come from the DFT code's own form of intrinsic atomic orbitals, and bond orders are Wiberg–Mayer indices in similar orbitals.", "spin_orbit_coupling": "Its shift is that of self-consistent two-component PBE0, in a triple-zeta basis with spin–orbit core potentials on heavy atoms. A light degenerate radical has its first-order lowering instead, and a free F, Cl or Br atom has its hydride's shift plus that lowering (an atom's from the DFT code's built-in PBE atom)."}, "check_against_measurements": "This reaction counts as unchecked, as the check had too few cases like it. On 16 measured enthalpies of reductive elimination (of H2, CH4, SiH4 or a halogen, mostly from groups 13 and 14), ωB97M-V is off by a mean of 11 kJ/mol (3.7%), and passes the marks that were set beforehand.", "check_of_the_search": "Of 139 random reactions that were searched again, with 2.5 times the effort and other random starts, 0 of 263 species and 2 of 32 saddles came out over 4 kJ/mol lower. The largest fall in a barrier was 41 kJ/mol (13%). The reaction enthalpies moved by a mean of 0.1 kJ/mol (0.04%). That leaves out 1 whose repeat hadn't ended.", "doubts": ["Some of these results are doubtful; see the notes after them."], "products_less_reactants": {"enthalpy_at_298_K_kJ_per_mol": {"ωB97M-V": 192.9, "PBE0-D3(BJ)": 203.9, "r²SCAN-D4": 199.2, "ωB97M(2)": 200.6, "CCSD(T)": 190.6}, "agreement": "The 5 values agree on its sign. They span 13 kJ/mol, or 7% of ωB97M-V's.", "its_parts_kJ_per_mol": {"ωB97M-V electronic energy": 201.5, "spin–orbit shift": 0.2, "PBE0-D3(BJ) zero-point energy": -14.8, "heating to 298 K": 6.0}, "PBE0-D3(BJ)_entropy_at_298_K_J_per_mol_K": 126, "ωB97M-V_Gibbs_energy_at_1_bar_kJ_per_mol": {"298 K": 155, "500 K": 130, "700 K": 104}, "D3(BJ)_dispersion's_part_of_PBE0's_value_kJ_per_mol": 5.8}, "barrier": {"path": "One step, in the reactant's spin, in which a hydrogen moves from the centre to the ligand, which leaves. No other mechanism was searched, and one may be faster. No saddle in the product's spin was searched, nor the crossing to it, so the real rate may be higher or lower by powers of ten.", "search": "It's the lowest found in 16 tries with the learned potential OrbMol-v2, refined in ωB97M-V. It was followed downhill to both sides in ωB97M-V too.", "check_against_measurements": "This reaction counts as unchecked, as the check had too few cases like it. A check on 9 measured activation energies (of β-hydride elimination from alkyls of B, Al and Ga, and of the decay of SiH4, Si2H6 and GeH4) missed its marks, as only 5 gave a saddle in PBE0. With ωB97M-V added for such saddles, 9 of the same cases give one, and ωB97M-V is off by a mean of 10 kJ/mol (6.3%), and most on Si2H6, whose saddle lies under its products. Its changes between like molecules are 83% off, and too few are clear for a verdict.", "notes": ["PBE0-D3(BJ) gave no saddle here that could be followed down to both sides, so for this barrier the structures and vibrations of the saddle and the reactants are ωB97M-V's.", "The saddle is a singlet, and leads to products of that spin or to their complex. Reaching the triplet product needs a change of spin, and a saddle in that spin may lie lower."], "from_the_separate_reactants_to_the_saddle_without_tunnelling": {"enthalpy_at_298_K_kJ_per_mol": {"ωB97M-V": 215.9, "PBE0-D3(BJ)": 208.3, "r²SCAN-D4": 198.0, "ωB97M(2)": 229.0}, "agreement": "The 4 values agree on its sign. They span 31 kJ/mol, or 14% of ωB97M-V's.", "no_value": {"CCSD(T)": "A species has opposed spins, which this run wasn't set up to hold."}, "its_parts_kJ_per_mol": {"ωB97M-V electronic energy": 236.6, "spin–orbit shift": -2.3, "ωB97M-V zero-point energy": -20.3, "heating to 298 K": 2.0}, "ωB97M-V_entropy_at_298_K_J_per_mol_K": 15, "ωB97M-V_Gibbs_energy_at_1_bar_kJ_per_mol": {"298 K": 212, "500 K": 208, "700 K": 204}, "D3(BJ)_dispersion's_part_of_PBE0's_value_kJ_per_mol": 0.6}, "saddle_in_ωB97M-V_with_PBE0's_charges_and_orders": {"imaginary_wavenumber_cm⁻¹": 460, "breaking": [{"bond": "As–H", "length_Å": 1.898, "order": 0.36}, {"bond": "As–I", "length_Å": 3.63, "order": 0.25}], "forming": [{"bond": "I–H", "length_Å": 1.744, "order": 0.63}], "moving_hydrogen's_intrinsic_charge_e": 0.0, "centre's_intrinsic_charge_e": 0.11, "atoms_Å": "As 0.000 0.000 0.000; H 0.241 -1.155 1.486; H 0.421 1.166 0.874; I 0.537 -1.983 2.993"}}, "rates": {"method": "Transition-state theory for this one path, with no tunnelling or recrossing. It's capped where the step or its reverse would outrun the collisions of hard spheres 5 Å across. No saddle in the product's spin was searched, nor the crossing to it, so the real rate may be higher or lower by powers of ten. It's the forward rate alone, in the high-pressure limit, so a small molecule at a reactor's pressure can be far slower, and a surface far faster. The rates aren't checked against measurements, and an error of 10 kJ/mol changes one 8-fold at 300 °C. The methods share their entropies, whose error can be tenfold too, and isn't in the spread.", "200 °C": {"log10_of_the_rate_per_s": {"ωB97M-V": -10.0, "PBE0-D3(BJ)": -9.2, "r²SCAN-D4": -8.1, "ωB97M(2)": -11.5}, "spread_across_methods_in_powers_of_ten": 3.4, "in_ωB97M-V": {"set_by": "the saddle", "ΔH_kJ_per_mol": 217, "log10_of_the_prefactor_of_exp(−ΔH/RT)_per_s": 13.9}}, "300 °C": {"log10_of_the_rate_per_s": {"ωB97M-V": -5.8, "PBE0-D3(BJ)": -5.1, "r²SCAN-D4": -4.1, "ωB97M(2)": -7.0}, "spread_across_methods_in_powers_of_ten": 2.8, "in_ωB97M-V": {"set_by": "the saddle", "ΔH_kJ_per_mol": 218, "log10_of_the_prefactor_of_exp(−ΔH/RT)_per_s": 14.1}}, "400 °C": {"log10_of_the_rate_per_s": {"ωB97M-V": -2.8, "PBE0-D3(BJ)": -2.2, "r²SCAN-D4": -1.4, "ωB97M(2)": -3.8}, "spread_across_methods_in_powers_of_ten": 2.4, "in_ωB97M-V": {"set_by": "the saddle", "ΔH_kJ_per_mol": 218, "log10_of_the_prefactor_of_exp(−ΔH/RT)_per_s": 14.2}}}, "species": [{"species": "AsH2I", "name": "iodoarsine", "formula": "H2AsI", "spin": "singlet", "starts_relaxed": {"by the learned potential": 16, "by DFT, until clearly higher": 3}, "in_PBE0-D3(BJ)": {"bonds_to_the_centre": [{"ligand": "H", "count": 2, "distances_Å": {"As–H": 1.521}, "bond_order": 0.98, "relaxed_force_constant_N_per_m": 280, "ligand's_intrinsic_charge_e": 0.0}, {"ligand": "I", "count": 1, "distances_Å": {"As–I": 2.555}, "bond_order": 0.99, "relaxed_force_constant_N_per_m": 166, "ligand's_intrinsic_charge_e": -0.15}], "angles_degrees": {"H–As–H": [91], "H–As–I": [94]}, "centre's_charge_e": {"intrinsic": 0.16, "Bader": 0.76}, "dipole_moment_D": 1.62, "highest_filled_level_eV": -7.25, "orbital_gap_eV": 5.21, "zero_point_energy_kJ_per_mol": 41.7, "entropy_at_298_K_J_per_mol_K": 289, "strongest_harmonic_infrared_bands_[cm⁻¹,km/mol]": [[244, 8], [682, 22], [994, 12], [2185, 65], [2198, 65]], "atoms_Å": "As 0.000 0.000 0.000; H 1.325 -0.690 -0.287; H 0.721 1.288 0.367; I -0.139 -0.840 2.409"}}, {"species": "AsH", "name": "arsenic monohydride", "formula": "HAs", "spin": "triplet", "⟨S²⟩_in_ωB97M-V": 2.004, "spins_tried": ["singlet", "triplet"], "starts_relaxed": {"by the learned potential": 18, "by DFT, until clearly higher": 2}, "in_PBE0-D3(BJ)": {"bonds_to_the_centre": [{"ligand": "H", "count": 1, "distances_Å": {"As–H": 1.528}, "bond_order": 1.0, "relaxed_force_constant_N_per_m": 274, "ligand's_intrinsic_charge_e": -0.01}], "centre's_charge_e": {"intrinsic": 0.01, "Bader": 0.28}, "centre's_intrinsic_spin_population": 2.05, "dipole_moment_D": 0.14, "highest_filled_level_eV": -6.99, "orbital_gap_eV": 4.14, "zero_point_energy_kJ_per_mol": 12.9, "entropy_at_298_K_J_per_mol_K": 208, "strongest_harmonic_infrared_bands_[cm⁻¹,km/mol]": [[2162, 119]], "atoms_Å": "As 0.000 0.000 0.000; H -1.428 -0.419 0.349"}}, {"species": "HI", "name": "hydrogen iodide", "formula": "HI", "smiles": "I", "spin": "singlet"}], "notes_on_the_results": {"doubts": ["In ωB97M-V, the saddle is a mixture of spins (⟨S²⟩ is 1.01, against 0.00 for a pure singlet), and its energy isn't corrected for that.", "The DFT code warned of the saddle in CCSD(T) (excited root, other roots, reference not lowest), so that method's value is less sure."]}, "run_times": ["search over shapes, conformers and spins, with the learned potential OrbMol-v2, 3 runs (2 to 4 atoms): 10 to 24 s each on 4 vCPUs (AMD EPYC).", "PBE0-D3(BJ) relaxations and vibrations, in the DFT code, 3 runs (2 to 4 atoms): 9 to 137 s each on 4 vCPUs (AMD EPYC).", "single points in four functionals, with PBE0's charges and bond orders, in the DFT code, 5 runs (2 to 4 atoms): 8 to 97 s each on 4 vCPUs (AMD EPYC).", "PBE0 single points without and with spin–orbit coupling, in the DFT code, 5 runs (2 to 4 atoms): 3 to 59 s each on 4 vCPUs (AMD EPYC).", "CCSD(T) in a triple-zeta basis, and MP2 in a quadruple-zeta one, in the DFT code, 4 runs (4 atoms): 13 to 52 s each on 8 vCPUs (AMD EPYC, Intel Xeon).", "CCSD(T) in a triple-zeta basis, and MP2 in a quadruple-zeta one, in the DFT code, 2 runs (2 atoms): 3 to 4 s each on 4 vCPUs (AMD EPYC).", "search for the saddle point, with the learned potential OrbMol-v2 (4 atoms): 48 s on 4 vCPUs (AMD EPYC).", "PBE0-D3(BJ) saddle search and vibrations, in the DFT code (4 atoms): 712 s on 4 vCPUs (AMD EPYC).", "ωB97M-V saddle search, relaxations and vibrations, in the DFT code (4 atoms): 799 s on 4 vCPUs (AMD EPYC)."]}